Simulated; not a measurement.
{"formula": "FeNiGa", "space_group": "P3m1", "property": "magnetocrystalline anisotropy and orbital moments", "method": {"name": "r²SCAN with spin–orbit coupling, in the projected form, by second variation, summed by tetrahedra", "program": "dft", "known_error": "On 20 ferromagnetic metals in our tests, given their measured structures and orders, it had the measured easy direction for 16 and the anisotropy constant within a factor of two for 10, but another order can reverse its sign. r²SCAN has no unique form for spins that can tilt. On 60 random magnets with small cells, in the DFT code but with smearing, older PAW data and coarser k-meshes, the spin–orbit part in its multicollinear form, which we trust less, differed from the projected form's by a median of 21%, and had the other sign for 6. In the projected form, second variation came within 10% of self-consistent runs for 56 of the 58 of those that had both."}, "notes": ["The anisotropy is for 0 K, and includes the dipolar energy. We haven't tested the orbital moments against measurements.", "An element's sites are numbered as they come in the structure.", "The remaining notes are on the crystal's structure and ground state.", "r²SCAN puts the magnetic metals Cr, Fe and Co too low in energy beside many of their compounds, so one that has been made can seem unstable, most of all where that element is among its competing phases.", "r²SCAN can give a metal moments that are too large, or that the real one lacks, and can choose the wrong order."], "caution": "Some of these results are doubtful; see the notes after them.", "structure": {"cell": {"a": 4.049, "c": 5.023}, "sites": [["Fe", "1a", 0, 0, 0], ["Fe", "1b", "1/3", "2/3", 0.1626], ["Ni", "1a", 0, 0, 0.4982], ["Ni", "1c", "2/3", "1/3", 0.8181], ["Ga", "1b", "1/3", "2/3", 0.6741], ["Ga", "1c", "2/3", "1/3", 0.3125]], "relaxed_in": "r²SCAN", "starting_structure": "a calculated one from the Alexandria database"}, "values": {"anisotropy_constant_MJ_per_m3": -0.068, "anisotropy_energy_meV_per_magnetic_atom": -0.01, "easy_plane_at_right_angles_to": "c", "direction_is_clear_of_the_k_point_error": false, "spin_magnetisation_T": 0.97, "orbital_moments_μB": {"spins along c": {"Fe1": 0.045, "Fe2": 0.034, "Ni1": 0.022, "Ni2": 0.033, "Ga1": 0.0}, "spins along a": {"Fe1": 0.046, "Fe2": 0.037, "Ni1": 0.027, "Ni2": 0.03, "Ga1": -0.002}}}, "ground_state": {"method": "r²SCAN", "program": "dft", "energy_above_hull_meV_per_atom": 43, "magnetic_order": "ferromagnetic", "kind_of_order_is_decided_in_this_method": false}, "notes_on_the_results": {"notes": ["Spin–orbit coupling is added to the collinear state by second variation. In r²SCAN the spin moments within atomic spheres are Fe1 2.95, Fe2 2.30, Ni1 0.46, Ni2 0.53, Ga1 −0.03 μB. The magnetic atoms are taken to be those of Fe1, Fe2 and Ni2.", "The spins come out lying in the plane at right angles to c. Along c they cost 0.0101 meV per magnetic atom more, so K = −0.068 MJ/m³, to within about 0.037 from the k-points and how they are summed. K is too near its error, so which direction is easier isn't settled.", "In meV per magnetic atom, the energy along a less that along c is made of +0.0157 from spin–orbit coupling in second variation with smearing, −0.0012 from removing the smearing and −0.0246 from the dipolar fields between the atoms (without a sample's shape). Half the change in each element's spin–orbit energy is Fe +0.0100, Ni +0.0083, Ga −0.0026. That splits what two elements cause together equally between them, and would add up to the first part if second order were exact.", "Orbital moments are means over a site's atoms, projected on orthogonalised (Löwdin) atomic orbitals, in second variation, and positive where parallel to the atom's spin.", "The anisotropy field 2|K|/M would be 0.175 T, but no field, magnetic hardness or energy product is given as a value, since K's sign isn't settled.", "The dipolar part is summed over the spin density of the run without spin–orbit coupling. It leaves out each atom's field on itself, taking an atom to be all the points that lie nearest to it. With touching spheres as the atoms, it would be −0.0243 meV per magnetic atom, in place of −0.0246.", "In its projected form, r²SCAN sees the spin density only along the direction that is being tested, so a tilt of the spins away from that direction has no exchange field.", "The finest k-mesh has 3,888 points. The directions' energies are summed on it by tetrahedra, which have no smearing but converge more slowly with the k-mesh. The density, the spin and orbital moments and the elements' shares have a Gaussian smearing of 0.1 eV. The PAW data and the cutoff, of 561 eV, are the defaults of the DFT code.", "The remaining notes are on the crystal's structure and ground state.", "The magnetic order is undecided, since the lowest states are too close to rank with confidence."]}, "run_times": {"this_property": ["r²SCAN single point (6 atoms, 486 k-points, spin-polarised): 40 s on 4 vCPUs (Intel Xeon).", "NumPy and SciPy, dipolar sum over the spin density: 5 s on 4 vCPUs (Intel Xeon).", "r²SCAN single point with force-theorem magnetic anisotropy, continued from the converged state (6 atoms, 486 k-points, 3,888-point k-mesh for the non-self-consistent bands, spin-polarised): 6.2 min on 4 vCPUs (Intel Xeon).", "Together these used 28 vCPU-minutes."]}}